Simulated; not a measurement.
{"formula": "Ti3SiC", "space_group": "Cmcm", "property": "surface energy and work function", "of": {"face": "(0 1 0)", "terminations": ["2 Si, with 2 Ti at 1.25 Å beneath it as cut", "2 Ti, with Ti at 0.85 Å beneath it as cut"]}, "method": {"name": "r²SCAN on a slab", "program": "dft", "known_error": "In our r²SCAN tests, work functions were 0.2 eV too low on average and up to 0.7 (37 faces of 16 crystals), and five elements' mean surface energies within 21% of measurement; compounds' are untested."}, "notes": ["The surface stress is rough: in our test on one face of a metal, it went from 0.8 to 1.9 N/m with the mesh and the thickness.", "The cut breaks 34.7 Ti–Si (2.62 to 3.12 Å) and 15.4 Ti–Ti (3.04 Å) bonds per nm², for the two new faces together.", "The slab's two sides differ, so its energy and stress are their means, and any pair of numbers is in the order of the terminations.", "The slab is bare and stoichiometric. A learned potential (PET-OMat) chose its cut and starting positions, from which r²SCAN relaxed it, with its middle held. A reconstruction may have been missed, and no other thickness was tried."], "caution": "The crystal's structure or ground state is in some doubt; see the notes after the results.", "structure": {"cell": {"a": 3.15, "b": 10.431, "c": 8.227}, "sites": [["Ti", "4c", 0, 0.0488, 0.25], ["Ti", "8f", 0, 0.3695, 0.0457], ["Si", "4c", 0, 0.7493, 0.25], ["C", "4a", 0, 0, 0]], "relaxed_in": "r²SCAN", "starting_structure": "a calculated one from the Alexandria database", "slab": {"atoms": 30, "thickness_A": 15.6, "surface_cell": {"a": 3.15, "b": 8.23, "gamma": 90.0}}}, "values": {"mean_surface_energy_J_per_m2": 2.57, "work_function_eV": [5.1, 3.8], "mean_tensile_surface_stress_averaged_over_directions_N_per_m": 0.7, "outer_atoms_move_out_from_slab_middle_A": [{"Si": -0.16}, {"Ti": -0.12}]}, "ground_state": {"method": "r²SCAN", "program": "dft", "energy_above_hull_meV_per_atom": 8, "magnetic_order": "none"}, "notes_on_the_results": {"notes": ["Another cut of this face gives 2.29 J/m².", "The remaining notes are on the crystal's structure and ground state.", "The crystal lies 8 meV per atom above another structure of this formula, one built by analogy with a form of Ce₃SiC, in space group Pnma."]}, "run_times": {"this_property": ["The learned potential PET-OMat, first guess at the structure, which DFT may not use (10 atoms): 9 s on 4 vCPUs (AMD EPYC).", "The learned potential PET-OMat, screening and relaxations of candidate slabs, 3 runs (at most 112 atoms): from 40 s (1 face) to 4.1 min (14 faces) on 16 vCPUs (AMD EPYC), summing to 5.5 min.", "r²SCAN relaxation in a fixed cell (50 atoms, 30 k-points, cell with vacuum, 5 steps): 52 s on 16 vCPUs (Intel Xeon).", "r²SCAN single point (50 atoms, 56 k-points, cell with vacuum): 4 s on one H100 GPU.", "r²SCAN single point, 3 runs: from 50 s (10 atoms, 1,440 k-points) to 3.6 min (20 atoms, 819 k-points) on 4 vCPUs, summing to 6.7 min.", "r²SCAN relaxation in a fixed cell, 3 runs (cell with vacuum): from 40 s (30 atoms, 60 k-points, 4 steps) to 1.8 min (60 atoms, 30 k-points, 6 steps) on 16 vCPUs (AMD EPYC), summing to 3.2 min.", "r²SCAN single point, 4 runs: from 28 s (10 atoms, 1,638 k-points) to 58 s (60 atoms, 63 k-points, cell with vacuum) on 16 vCPUs (AMD EPYC), summing to 3.0 min.", "Together these used 3.8 vCPU-hours and 4 s of an H100.", "These runs were for 4 cuts of its faces together."]}}